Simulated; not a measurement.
{"formula": "Ba6RhPd", "space_group": "P-31c", "property": "magnetic ground state among collinear orders", "method": {"name": "r²SCAN", "program": "dft", "known_error": "On metals with no moment on V to Ni or in an f shell in our tests, it told rightly whether a magnet has a net moment or is an antiferromagnet in 4 of 7, gave moments to 7 of 18 that have no magnetic order, and made weak magnets' moments several times too large. Its competing phases and elements may have used any of our builds. Put on one zero, their energies agreed within 0.13 meV per atom in nine of ten, but about one magnetic run in fifty ended in another state."}, "notes": ["The moments are spins alone, and a site's is that within a sphere whose radius is about 0.4 of its atom's shortest bond.", "r²SCAN can give a metal moments that are too large, or that the real one lacks, and can choose the wrong order."], "caution": "Some of these results are doubtful; see the notes after them.", "values": {"magnetic_order": "ferromagnetic", "kind_of_order_is_decided_in_this_method": false, "net_moment_μB_per_formula_unit": 0.49, "magnetisation_T": 0.015, "site_moments_μB": {"Rh": [0.06, 0.0]}, "spin_polarisation_at_fermi_level_percent": -2, "list_of_orders": [{"order": "parallel spins", "energy_meV_per_magnetic_atom": -5.0}, {"order": "no moments", "energy_meV_per_magnetic_atom": 52}]}, "structure": {"cell": {"a": 7.767, "c": 14.923}, "sites": [["Ba", "12i", 0.0094, 0.3259, 0.1218], ["Rh", "2b", 0, 0, 0], ["Pd", "2c", "1/3", "2/3", 0.25]], "relaxed_in": "r²SCAN", "starting_structure": "a calculated one from the Alexandria database"}, "ground_state": {"method": "r²SCAN", "program": "dft", "energy_above_hull_meV_per_atom": 20}, "notes_on_the_results": {"notes": ["By their coarse meshes of k-points, the list's energies can be several meV off.", "The polarisation is averaged over about 0.1 eV, and is negative since it favours the minority spin.", "Another structure of this formula, one from OQMD in space group C2/m, lies 14 meV per atom below the crystal.", "The magnetic order is undecided, since the lowest states are too close to rank with confidence. One of them has a net moment of 1.0 μB per formula unit, and the values are for another.", "This is the lowest state found from six collinear starts. The list's distances and energies, per magnetic atom, are from rougher runs with fewer k-points, on the structure relaxed from parallel spins. With the two compared states relaxed and with the full k-points, the best other state lies 55 meV per magnetic atom higher. Most of the moment lies outside the spheres of the atoms that count as magnetic, so these energies aren't couplings between those atoms' spins. The list leaves out further states, from +3.7 up. The atoms that count as magnetic here are half of the Rh."]}}